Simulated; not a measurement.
{"material": "amorphous Y₀.₆Ga₀.₄O₁.₅ on Ge", "family": "amorphous insulators on silicon, germanium and other cubic channels", "design": {"channel": "Ge", "host": "Y", "guest": "Ga", "share": 0.4, "nitrogen": 0}, "what": "band alignment of amorphous Y₀.₆Ga₀.₄O₁.₅ and Ge(001), as the mean of 10 stacks", "method": "A stack is periodic, with two abrupt interfaces on Ge(001), and has no native oxide, interlayer, hydrogen or fixed charge. The insulator has just enough extra anions to take the electrons of the faces' cut bonds. The insulator was melted and quenched between the faces by the learned potential PET-MAD, with every mass set to 25 u, under restraints that keep the channel whole, its back bonds free of anions, the anions apart and the film unpolarised. Then r²SCAN relaxed it for up to about eight steps at one k-point, with the channel's inner planes held, and lined up the two sides by the potentials at their atoms. The insulator's edges are medians over 6 cells of the glass alone, which PET-MAD quenched and r²SCAN relaxed. They are from PBE0 with 1/ε∞ of exact exchange, in one snapshot of PET-MAD's zero-point and 300 K vibrations. The channel's edges are HSE06's at r²SCAN's lattice, with the valence edge raised as spin–orbit coupling raises r²SCAN's. The code is our DFT code, but for the channel's lattice and spin–orbit shift and the glass's ε∞, which are VASP's. The optical permittivity is from r²SCAN in VASP.", "check_against_measurements": {"summary": "This method failed its check, against internal photoemission from one group on 12 channels and photoemission from seven groups on silicon. Between channels, a change in the insulator's conduction edge over the channel's valence edge was 0.68 eV off (root mean square), where 0.5 was allowed and predicting no change gives 0.70. A change of insulator was 0.69 eV off for electrons, against 0.64, and 0.87 for holes, against 0.92. Without silica, both were about twice as far off as predicting no change. Against internal photoemission, the conduction edges of insulators other than silica lay 0.5 eV too low on silicon, on average, and 0.5 eV too high on germanium. Barriers for holes were 0.7 eV too high on average, and Al₂O₃'s and HfO₂'s on silicon 0.9 to 2.3 eV too high. Nine of the alloy channels weren't compared, SiGe among them. The channel's gap, which the barrier for electrons subtracts, is unchecked, as are the density, the permittivity and the bonds.", "properties": {}}, "caveats": ["The potential feels no long-range field, and it sets where the ions near the interface end up, and so the interface's dipole. Melting eight pairs again in r²SCAN moved their mean barriers by up to 0.7 eV, and the standard errors leave that out.", "A stack has a gap if r²SCAN gives it over 0.3 eV at its one k-point. The others are averaged in, and the mean is unsound if they are the majority.", "By our own rule, a cell is partly crystallised if its cations' strongest Bragg peak is over half a perfect crystal's. Glassy ones have 0.15 to 0.4 of it, and some lie between.", "The hybrid's gaps of these glasses can miss those of real films by about 2 eV either way. Silica's is 9.9 eV against a measured 8.9 (Afanas'ev and Stesmans, 2000)."], "percent_of_stacks_with_a_gap": 100.0, "channel_gap_ev": 0.618, "values": {"electron_barrier_ev": 1.95, "hole_barrier_ev": 2.913, "insulator_gap_ev": 5.482, "density_g_cm3": 5.062, "optical_permittivity": 3.655}, "standard_errors_of_sampling": {"electron_barrier_ev": 0.103, "hole_barrier_ev": 0.096, "insulator_gap_ev": 0.059, "density_g_cm3": 0.038, "optical_permittivity": 0.024}, "standard_deviation_between_stacks_ev": 0.29, "with_the_glass_edges_from": {"r2scan": {"electron_barrier_ev": 1.325, "hole_barrier_ev": 1.733}, "hse06": {"electron_barrier_ev": 1.635, "hole_barrier_ev": 2.472}, "dielectric_dependent_pbe0_at_rest": {"electron_barrier_ev": 2.064, "hole_barrier_ev": 3.032}}, "partly_crystallised_but_counted_with_the_rest": {"stacks": "0 of 10", "cells_of_the_glass": "0 of 6"}, "definitions": "The barrier for holes is the channel's valence edge less the insulator's, and that for electrons is the insulator's conduction edge less the channel's. By our own rule, the glass's valence edge passes over one filled level for every 20 anions, which in oxides usually puts it 0.2 to 0.7 eV under the highest, and with nitrogen can put it further. Its conduction edge passes over up to as many empty levels that are spread over fewer than ten atoms.", "run_times": ["r²SCAN and HSE06 on the channel's crystal in our DFT code (8 atoms): 44 s on 16 vCPUs (Intel Xeon).", "melt, quench and vibrations of the glass with PET-MAD, 6 runs (105 atoms): 2,072 to 2,583 s each on 4 vCPUs (AMD EPYC).", "r²SCAN relaxation of the glass in our DFT code, 6 runs (105 atoms): 153 to 570 s each on 16 vCPUs (AMD EPYC, Intel Xeon).", "levels of the glass in our DFT code, once with HSE06 and twice with dielectric-dependent PBE0, 6 runs (105 atoms): 259 to 563 s each on 16 vCPUs (AMD EPYC, Intel Xeon).", "melt and quench of the insulator on the channel with PET-MAD, 10 runs (234 atoms): 1,064 to 2,291 s each on 16 vCPUs (AMD EPYC).", "r²SCAN relaxation of the stack in our DFT code, 10 runs (234 atoms): 254 to 407 s each on 16 vCPUs (AMD EPYC, Intel Xeon)."]}